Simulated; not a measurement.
{"formula": "Lu2CdS4", "space_group": "Fd-3m", "property": "spin–orbit splittings at the band edges", "method": {"name": "r²SCAN with spin–orbit coupling", "program": "dft", "known_error": "In our tests on 11 semiconductors with no atom heavier than tellurium, r²SCAN's split-off energies were typically 5% under the measured ones (in Carrier and Wei, arXiv:cond-mat/0403409), while its gaps are usually too narrow, and its spin splittings have had only one test against measurement (Sakano et al., arXiv:1205.3005)."}, "notes": ["The bands, and so the gap, were made self-consistent with spin–orbit coupling, with no atom moved.", "The crystal has an inversion, which with time reversal keeps every level twofold, so no band's spins are split.", "The remaining notes are on the crystal's structure and ground state.", "The gap in r²SCAN is typically 20 to 30% too narrow, by our tests."], "caution": "The crystal's structure or ground state is in some doubt; see the notes after the results.", "structure": {"origin_choice": 2, "cell": {"a": 11.061}, "sites": [["Lu", "16c", 0, 0, 0], ["Cd", "8b", 0.375, 0.375, 0.375], ["S", "32e", 0.2418, 0.2418, 0.2418]], "relaxed_in": "r²SCAN", "starting_structure": "a measured one from the Crystallography Open Database"}, "values": {"r²SCAN_gap_without_the_coupling_eV": 1.56, "r²SCAN_gap_with_the_coupling_eV": 1.52, "valence_top_at": "Γ", "conduction_bottom_at": "Γ", "valence_split_off_energy_eV": 0.1, "valence_spin_splitting_meV": 0, "valence_spin_splitting_coefficient_α_eV_Å": 0, "conduction_spin_splitting_meV": 0, "conduction_spin_splitting_coefficient_α_eV_Å": 0}, "measured": ["Measured: band gap 2.5 eV (powder, 300 K, optical)."], "ground_state": {"method": "r²SCAN", "program": "dft", "energy_above_hull_meV_per_atom": 0, "magnetic_order": "none"}, "notes_on_the_results": {"notes": ["Without the coupling, the valence edge at Γ is a threefold level. With it, the edge there is fourfold, counting spins, and a twofold level lies 101 meV lower, which is the split-off energy.", "Without the coupling, the conduction edge isn't a threefold level that lies clear of the other bands, so it gets no split-off energy.", "The remaining notes are on the crystal's structure and ground state.", "Learned potentials relaxed some other structures of this formula and put them higher, and DFT didn't calculate them, so one may still be lower."]}, "run_times": {"this_property": ["r²SCAN+SOC single point with band energies (14 atoms, 3×3×3 k-mesh, with a search for the band edges over many further k-points): 10 s on 16 vCPUs (AMD EPYC)."]}}